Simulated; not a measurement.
{"formula": "C18H14N2O", "space_group": "C2/c", "property": "effective masses", "method": {"name": "r²SCAN+rVV10 without spin–orbit coupling or phonons, as the bare bands' conductivity masses, averaged over each edge's carriers at 300 K", "program": "The DFT code and BoltzTraP2 26.3.1"}, "notes": ["A carrier's mass is the harmonic mean over directions.", "The distance to the next band is the least at one k-point, among the states within 0.1 eV of the edge.", "A density-of-states mass gives the effective density of states at 300 K, and can lie under the conductivity mass where a band isn't parabolic.", "Values are capped at 50 mₑ. A heavier mass is only rough, and the interpolation's noise can make it far too light.", "Coordinates of k are in the reciprocal axes of the conventional cell.", "The remaining notes are on the crystal's structure and ground state.", "In a crystal of molecules, the gap in r²SCAN+rVV10 was typically 35 to 45% narrower than by G₀W₀ in our tests."], "structure": {"cell": {"a": 31.42, "b": 5.924, "c": 7.105, "beta": 95.27}, "sites": [["C", "8f", 0.0198, 0.1071, 0.3047], ["C", "8f", 0.0308, 0.3306, 0.3338], ["C", "8f", 0.0693, 0.4193, 0.4261], ["C", "8f", 0.1205, 0.316, 0.015], ["C", "8f", 0.1269, 0.1134, 0.1154], ["C", "8f", 0.1561, 0.4515, 0.9877], ["C", "8f", 0.1677, 0.0484, 0.1869], ["C", "8f", 0.1967, 0.3853, 0.0593], ["C", "8f", 0.2028, 0.1838, 0.159], ["H", "8f", 0.0383, 0.0387, 0.8551], ["H", "8f", 0.0909, 0.2884, 0.4875], ["H", "8f", 0.0994, 0.0113, 0.14], ["H", "8f", 0.152, 0.3953, 0.4049], ["H", "8f", 0.1721, 0.1085, 0.7646], ["H", "8f", 0.2238, 0.4907, 0.0338], ["H", "8f", 0.2347, 0.1322, 0.2133], ["O", "4e", 0, 0.4687, 0.25], ["N", "8f", 0.0793, 0.3701, 0.937]], "relaxed_in": "r²SCAN+rVV10", "starting_structure": "a measured one from the Crystallography Open Database"}, "values": {"electron_mass_mₑ": 14, "electron_masses_by_direction_mₑ": {"at 2° from c": 6.3, "along b": 23, "at 2° from the normal to the bc plane": "over 50"}, "electron_density_of_states_mass_mₑ": 8.3, "effective_density_of_conduction_states_at_300_K_per_cm3": 6e+20, "conduction_bottom_at": "zone-boundary point k = (0.5, 0.5, 0)", "distance_to_the_next_conduction_band_eV": 0.0, "hole_mass_mₑ": 13, "hole_masses_by_direction_mₑ": {"normal to the ab plane": 6.2, "along a": 29, "along b": 31}, "hole_density_of_states_mass_mₑ": 9.0, "effective_density_of_valence_states_at_300_K_per_cm3": 6.8e+20, "valence_top_at": "near k = (0, 0.19, 0)", "distance_to_the_next_valence_band_eV": 0.0}, "ground_state": {"method": "r²SCAN+rVV10", "program": "dft", "energy_above_hull_meV_per_atom": 234, "magnetic_order": "none"}, "notes_on_the_results": {"notes": ["Electrons, whose edge lies at the zone-boundary point k = (0.5, 0.5, 0): 6.29 mₑ at 2° from c, 23.1 along b and 58 at 2° from the normal to the bc plane, with a harmonic mean of 13.7. Their density-of-states mass, with all bands and valleys, is 8.34 mₑ. At the edge's own wavevector, the next band lies 0.41 eV higher. Among the states within 0.1 eV of the edge, that vertical distance falls to zero.", "The remaining notes are on the crystal's structure and ground state.", "Its volume ends 7% smaller than in the measured structure from which it began. The calculation leaves out thermal and zero-point expansion."], "on_the_method": {"known_error": "We have no test on crystals of molecules or on bands as narrow as its electrons' and holes', whose masses depend strongly on the functional, and whose real carriers often hop as small polarons."}}, "run_times": {"this_property": ["r²SCAN+rVV10 single point with band energies, 6 runs (70 atoms, 25 k-points): from 8 s (bands at 1 k-point) to 59 s (bands at 320 k-points) on 16 vCPUs (AMD EPYC), summing to 3.7 min.", "BoltzTraP2, band interpolation and Boltzmann transport (70 atoms, 4 bands, 306 irreducible k-points): 4 s on 4 vCPUs (AMD EPYC).", "Together these used 60 vCPU-minutes."]}}